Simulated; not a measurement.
{"formula": "K2NaHTe", "space_group": "P4/mmm", "property": "refractive index and optical absorption", "method": {"name": "r²SCAN+rVV10 by independent particles, moved to HSE06's gap, without excitons, local fields, phonons or spin–orbit coupling", "program": "dft", "known_error": "In our tests on 54 crystals with direct gaps over 1.2 eV, it missed the refractive index measured below the gap by 3% on average, while Abbe numbers were about a quarter too high, and absorption near the edge was often only half the measured."}, "notes": ["If p, d or f levels of Te form a band edge, spin–orbit coupling mixes them, which can brighten a weak or forbidden transition, though not one that parity forbids, and can shrink the spread between polarisations.", "The onsets share the error of HSE06's gap. In our tests on 150 semiconductors to which it gave 1 to 4 eV, HSE06 missed the measured gap by 0.3 eV on average, and was up to about 1 eV too narrow in ionic ones.", "The remaining notes are on the crystal's structure and ground state.", "The gap in r²SCAN+rVV10 is typically 20 to 30% too narrow, by our tests.", "With spin–orbit coupling a gap in r²SCAN+rVV10 is usually too narrow, so it needn't be nearer the real one than the gap without."], "caution": "Some of these results are doubtful; see the notes after them.", "structure": {"cell": {"a": 5.225, "c": 4.961}, "sites": [["K", "2e", 0, 0.5, 0.5], ["Na", "1a", 0, 0, 0], ["H", "1b", 0, 0, 0.5], ["Te", "1c", 0.5, 0.5, 0]], "relaxed_in": "r²SCAN+rVV10", "starting_structure": "a calculated one from the Alexandria database"}, "values": {"refractive_index_at_long_wavelengths": 1.98, "electronic_permittivity": 3.91, "refractive_index_at_589_nm": 2.09, "refractive_index_at_589_nm_by_polarisation": {"across c": 2.13, "along c": 2.01}, "birefringence_at_long_wavelengths": 0.079, "birefringence_at_589_nm": 0.115, "abbe_number": null, "onset_of_direct_absorption_at_1_per_μm_eV": 3.45, "onset_above_band_gap_eV": 0.99, "onset_of_direct_absorption_at_10_per_μm_eV": 3.79, "direct_absorption_at_589_nm_per_μm": 0, "efficiency_of_an_ideal_solar_cell_0.5_μm_thick_by_direct_absorption_percent": 1.0}, "ground_state": {"method": "r²SCAN+rVV10", "program": "dft", "energy_above_hull_meV_per_atom": 46, "magnetic_order": "none"}, "notes_on_the_results": {"notes": ["Every transition is moved up by 0.42 eV, which makes the least direct gap 3.24 eV, as in HSE06. The band gap in HSE06 is 2.46 eV, and without phonons nothing is absorbed between the two.", "The transition across r²SCAN+rVV10's least direct gap, at A, is forbidden or nearly so: its Kane energy 2|p|²/m is under 0.01 eV. The first transition at that point whose mean Kane energy is 1 eV or more lies 0.19 eV higher.", "Some polarisation reaches 1 per μm at 3.44 eV, and at 3.72 eV all of them do, a spread of 0.28 eV. By axis, it is first reached at 3.44 eV across c and 3.72 eV along c.", "Up to 10 eV, the mean ε₂, smoothed by 0.1 eV, has peaks of 5.9 at 4.5 eV, 6.8 at 5.8 eV and 1.3 at 9.7 eV.", "The mean index rises by 0.0960 from 656 to 486 nm, for an Abbe number of 11.4, which doesn't count, since with phonons the crystal would absorb some of that light across its indirect gap.", "Sunlight (AM1.5G) offers 6.7 mA/cm² above the band gap of 2.46 eV, of which a film 500 nm thick on a mirror, with no reflection at its front, absorbs 0.5 by direct transitions. With only the radiative loss of a perfect absorber with that gap, a film's efficiency would be 1.0%. With so indirect a gap a real film also absorbs with a phonon's help, as silicon does, and could be far more efficient.", "Spin–orbit coupling, which is left out, narrows the least direct gap by 0.15 eV, and may move the onsets by as much."]}, "run_times": {"this_property": ["HSE06 single point with band energies (5 atoms, 5×5×5 k-mesh, bands at 4 k-points): 16 s on 16 vCPUs (Intel Xeon).", "r²SCAN+rVV10 single point with independent-particle optics (5 atoms, 128 k-points, 47 bands, k·p interpolation between the k-points): 16 s on 4 vCPUs (Intel Xeon).", "r²SCAN+rVV10 single point with independent-particle optics (5 atoms, 128 k-points, 1 k-point for the optics, 12 empty bands): 9 s on 4 vCPUs (Intel Xeon).", "Together these used 5.9 vCPU-minutes."]}}